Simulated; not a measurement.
{"formula": "Sc2Zn3Ge", "space_group": "Pmm2", "property": "magnetic ground state among collinear orders", "method": {"name": "r²SCAN", "program": "dft", "known_error": "On metals with no moment on V to Ni or in an f shell in our tests, it told rightly whether a magnet has a net moment or is an antiferromagnet in 4 of 7, gave moments to 7 of 18 that have no magnetic order, and made weak magnets' moments several times too large. Its competing phases and elements may have used any of our builds. Put on one zero, their energies agreed within 0.13 meV per atom in nine of ten, but about one magnetic run in fifty ended in another state."}, "notes": ["The moments are spins alone, and a site's is that within a sphere whose radius is about 0.4 of its atom's shortest bond.", "A label such as Sc2 counts that element's sites, in the structure's order."], "caution": "Some of these results are doubtful; see the notes after them.", "values": {"magnetic_order": "ferromagnetic", "kind_of_order_is_decided_in_this_method": false, "net_moment_μB_per_formula_unit": 0.11, "magnetisation_T": 0.013, "site_moments_μB": {"Sc2": 0.05}, "spin_polarisation_at_fermi_level_percent": -2, "list_of_orders": [{"order": "parallel spins", "energy_meV_per_magnetic_atom": -3.0}, {"order": "no moments", "energy_meV_per_magnetic_atom": 0}]}, "structure": {"cell": {"a": 3.267, "b": 4.271, "c": 7.369}, "sites": [["Sc", "1a", 0, 0, 0], ["Sc", "1b", 0, 0.5, 0.4888], ["Zn", "1c", 0.5, 0, 0.3361], ["Zn", "1c", 0.5, 0, 0.6659], ["Zn", "1d", 0.5, 0.5, 0.8198], ["Ge", "1d", 0.5, 0.5, 0.1575]], "relaxed_in": "r²SCAN", "starting_structure": "a calculated one from the Alexandria database"}, "ground_state": {"method": "r²SCAN", "program": "dft", "energy_above_hull_meV_per_atom": 78}, "notes_on_the_results": {"notes": ["By their coarse meshes of k-points, the list's energies can be several meV off.", "The polarisation is averaged over about 0.1 eV, and is negative since it favours the minority spin.", "Another structure of this formula, one from Alexandria in space group Fmmm, lies 29 meV per atom below the crystal.", "The magnetic order is undecided, since the lowest states are too close to rank with confidence. The values are for one of them. DFT often gives a metal weak moments that the real one lacks, so this one's may not be real.", "This is the lowest state found from eight collinear starts. The list's distances and energies, per magnetic atom, are from rougher runs with fewer k-points, on the structure relaxed from parallel spins. With the two compared states relaxed and with the full k-points, the best other state lies 0.3 meV per magnetic atom higher. The atoms that count as magnetic here are half of the Sc."]}}